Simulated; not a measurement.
{"formula": "ScTi4Pt5", "space_group": "P4/mmm", "property": "altermagnetism and spin splitting", "method": {"name": "r²SCAN", "program": "dft", "known_error": "Its classing of a given order agreed with a second analysis for all 137 antiferromagnets in our tests, so it is as sure as the calculated order and structure."}, "notes": ["In the calculated order, spins are parallel out to 2.85 Å, and opposed in all of the Ti2–Ti2 pairs at 3.83 Å and in all of the Ti1–Ti2 pairs at 3.84 Å. An element's sites are numbered as they come in the structure. The real crystal's pattern can be another.", "The values leave out spin–orbit coupling.", "The remaining notes are on the crystal's structure and ground state.", "r²SCAN can give a metal moments that are too large, or that the real one lacks, and can choose the wrong order."], "caution": "The crystal's structure or ground state is in some doubt; see the notes after the results.", "structure": {"cell": {"a": 2.854, "c": 19.312}, "sites": [["Sc", "1a", 0, 0, 0], ["Ti", "2g", 0, 0, 0.2021], ["Ti", "2g", 0, 0, 0.4008], ["Pt", "1d", 0.5, 0.5, 0.5], ["Pt", "2h", 0.5, 0.5, 0.1048], ["Pt", "2h", 0.5, 0.5, 0.3012]], "relaxed_in": "r²SCAN", "starting_structure": "a calculated one from the Alexandria database"}, "values": {"is_altermagnet": false, "largest_spin_moment_within_a_sphere_μB": 0.61}, "ground_state": {"method": "r²SCAN", "program": "dft", "energy_above_hull_meV_per_atom": 64, "magnetic_order": "antiferromagnetic", "kind_of_order_is_decided_in_this_method": false}, "notes_on_the_results": {"notes": ["It isn't an altermagnet, since an inversion takes one spin's atoms to the other's, which makes the two spins' bands the same at every k-point. None of the orders that were searched is one.", "The remaining notes are on the crystal's structure and ground state.", "The magnetic order is undecided, since the lowest states are too close to rank with confidence."]}}